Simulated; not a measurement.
{"reaction": "BiH2Et → BiH3 + C2H4", "what": "β-Hydride elimination from Et in ethyldihydridobismuth, in the gas", "ligands": {"Et": "ethyl"}, "about": "Each species is calculated as one uncharged molecule in vacuum, in its lowest form found, whatever its form in a real solid, liquid or vapour. Molecules are chosen to fill series, and some have never been made.", "series": ["β-Hydride elimination from Et in MH2Et, in the gas", "β-Hydride elimination from X in BiH2X, in the gas"], "method": {"program": "The DFT code, in Gaussian basis sets, with all electrons and scalar relativity (X2C).", "structures": "Shapes, conformers and spins were searched with the learned potential OrbMol-v2. The lowest few of each spin were then relaxed in PBE0-D3(BJ), which also gave the harmonic vibrations. That used x2c-TZVPPall on C and H, and the energies' basis on other atoms.", "energies": "Single points on those structures, each with a search for lower electronic states, in x2c-TZVPPall (quadruple zeta from K on) with added diffuse functions, and with no counterpoise correction. Open shells are unrestricted, and so is a singlet where that lowers it. Each species has the spin that is lowest in ωB97M-V, which is the main method. ωB97M(2) is a double hybrid.", "CCSD(T)": "On restricted Hartree–Fock orbitals, in x2c-TZVPPall, plus MP2's change on going to x2c-QZVPPall with added diffuse functions. Hf to Hg instead have cc-pwCVTZ-PP and cc-pwCVQZ-PP, with core potentials. The valence is correlated, with any shells just under it, and the rest is frozen. It isn't extrapolated to a complete basis.", "thermal_terms": "An ideal gas at 1 bar, of rigid rotors with PBE0-D3(BJ)'s unscaled harmonic vibrations. The entropy of modes under about 100 cm⁻¹ is damped by Grimme's formula. Only one conformer counts, so entropies and free energies of floppy molecules are rough. All the methods share these terms, and the spin–orbit shift.", "charges_and_bond_orders": "Intrinsic charges and spin populations come from the DFT code's own form of intrinsic atomic orbitals, and bond orders are Wiberg–Mayer indices in similar orbitals.", "spin_orbit_coupling": "Its shift is that of self-consistent two-component PBE0, in a triple-zeta basis with spin–orbit core potentials on heavy atoms. A light degenerate radical has its first-order lowering instead, and a free F, Cl or Br atom has its hydride's shift plus that lowering (an atom's from the DFT code's built-in PBE atom)."}, "check_against_measurements": "This kind of step is unchecked, as the check had no such case. On 16 measured enthalpies of reductive elimination (of H2, CH4, SiH4 or a halogen, mostly from groups 13 and 14), ωB97M-V is off by a mean of 11 kJ/mol (3.7%), and passes the marks that were set beforehand.", "check_of_the_search": "Of 139 random reactions that were searched again, with 2.5 times the effort and other random starts, 0 of 263 species and 2 of 32 saddles came out over 4 kJ/mol lower. The largest fall in a barrier was 41 kJ/mol (13%). The reaction enthalpies moved by a mean of 0.1 kJ/mol (0.04%). That leaves out 1 whose repeat hadn't ended.", "products_less_reactants": {"enthalpy_at_298_K_kJ_per_mol": {"ωB97M-V": 98.2, "PBE0-D3(BJ)": 112.7, "r²SCAN-D4": 105.0, "ωB97M(2)": 102.6, "CCSD(T)": 98.8}, "agreement": "The 5 values agree on its sign. They span 15 kJ/mol, or 15% of ωB97M-V's.", "its_parts_kJ_per_mol": {"ωB97M-V electronic energy": 115.5, "spin–orbit shift": 0.9, "PBE0-D3(BJ) zero-point energy": -22.1, "heating to 298 K": 3.9}, "PBE0-D3(BJ)_entropy_at_298_K_J_per_mol_K": 136, "ωB97M-V_Gibbs_energy_at_1_bar_kJ_per_mol": {"298 K": 58, "500 K": 30, "700 K": 3}, "D3(BJ)_dispersion's_part_of_PBE0's_value_kJ_per_mol": 8.5}, "barrier": {"path": "One step, in the reactant's spin, in which a hydrogen moves from the ligand's β carbon to the centre, through a four-membered ring. No other mechanism was searched, and one may be faster.", "no_result": "In 48 tries the learned potential OrbMol-v2 found no saddle point that joins these reactants and products. That doesn't show that there is none."}, "species": [{"species": "BiH2Et", "name": "ethyldihydridobismuth", "formula": "C2H7Bi", "spin": "singlet", "starts_relaxed": {"by the learned potential": 24, "by DFT, until clearly higher": 3}, "in_PBE0-D3(BJ)": {"bonds_to_the_centre": [{"ligand": "H", "count": 2, "distances_Å": {"Bi–H": 1.79}, "bond_order": 0.97, "relaxed_force_constant_N_per_m": 194, "ligand's_intrinsic_charge_e": -0.11}, {"ligand": "Et", "count": 1, "distances_Å": {"Bi–C": 2.263}, "bond_order": 0.95, "relaxed_force_constant_N_per_m": 171, "ligand's_intrinsic_charge_e": -0.18}], "angles_degrees": {"C–Bi–H": [92], "H–Bi–H": [90]}, "centre's_charge_e": {"intrinsic": 0.41, "Bader": 0.85}, "dipole_moment_D": 0.99, "highest_filled_level_eV": -6.94, "orbital_gap_eV": 6.41, "zero_point_energy_kJ_per_mol": 203.0, "entropy_at_298_K_J_per_mol_K": 324, "strongest_harmonic_infrared_bands_[cm⁻¹,km/mol]": [[592, 24], [767, 24], [1204, 28], [1811, 480], [3029, 46]], "atoms_Å": "Bi 0.000 0.000 0.000; H 0.158 -1.783 0.050; H -1.503 -0.149 -0.961; C -2.240 -1.003 2.064; C -1.149 0.040 1.949; H -1.836 -2.014 1.979; H -2.988 -0.886 1.277; H -2.757 -0.933 3.026; H -1.547 1.053 2.027; H -0.394 -0.075 2.729"}}, {"species": "BiH3", "name": "bismuth trihydride", "formula": "H3Bi", "spin": "singlet", "starts_relaxed": {"by the learned potential": 16, "by DFT, until clearly higher": 3}, "in_PBE0-D3(BJ)": {"bonds_to_the_centre": [{"ligand": "H", "count": 3, "distances_Å": {"Bi–H": 1.785}, "bond_order": 0.99, "relaxed_force_constant_N_per_m": 199, "ligand's_intrinsic_charge_e": -0.1}], "angles_degrees": {"H–Bi–H": [90]}, "centre's_charge_e": {"intrinsic": 0.28, "Bader": 0.84}, "dipole_moment_D": 1.04, "highest_filled_level_eV": -7.7, "orbital_gap_eV": 7.14, "zero_point_energy_kJ_per_mol": 46.7, "entropy_at_298_K_J_per_mol_K": 241, "strongest_harmonic_infrared_bands_[cm⁻¹,km/mol]": [[755, 44], [775, 25], [1829, 207], [1839, 478]], "atoms_Å": "Bi 0.000 0.000 0.000; H 1.540 -0.833 -0.344; H 0.886 1.495 0.410; H 0.079 -0.530 1.702"}}, {"species": "C2H4", "name": "ethylene", "formula": "C2H4", "smiles": "C=C", "spin": "singlet"}], "run_times": ["search over shapes, conformers and spins, with the learned potential OrbMol-v2, 3 runs (4 to 10 atoms): 14 to 43 s each on 4 vCPUs (AMD EPYC).", "PBE0-D3(BJ) relaxations and vibrations, in the DFT code, 3 runs (4 to 10 atoms): 10 to 129 s each on 4 vCPUs (AMD EPYC).", "single points in four functionals, with PBE0's charges and bond orders, in the DFT code, 3 runs (4 to 10 atoms): 17 to 106 s each on 4 vCPUs (AMD EPYC).", "PBE0 single points without and with spin–orbit coupling, in the DFT code, 3 runs (4 to 10 atoms): 3 to 8 s each on 4 vCPUs (AMD EPYC).", "CCSD(T) in a triple-zeta basis, and MP2 in a quadruple-zeta one, in the DFT code (10 atoms): 29 s on 16 vCPUs (AMD EPYC).", "CCSD(T) in a triple-zeta basis, and MP2 in a quadruple-zeta one, in the DFT code (4 atoms): 10 s on 8 vCPUs (AMD EPYC).", "CCSD(T) in a triple-zeta basis, and MP2 in a quadruple-zeta one, in the DFT code (6 atoms): 5 s on 4 vCPUs (AMD EPYC).", "search for the saddle point, with the learned potential OrbMol-v2 (10 atoms): 265 s on 4 vCPUs (AMD EPYC)."]}